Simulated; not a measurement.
{"formula": "RuSi4P4", "space_group": "P1", "property": "doping limits", "method": {"name": "r²SCAN supercells of the charged native defects, at one k-point, corrected for their size, and set against HSE06's band edges", "program": "VASP 6.6.1, with our DFT code for the band edges and the permittivity, and pydefect 0.10.1 for the correction", "known_error": "Where two crystals' limits differed by 0.75 eV or more, the one with the lower value had reached the higher measured carrier density in 26 of 26 p-type pairs, mostly against three oxides, and 36 of 47 n-type ones, and in wide gaps the limits can be too hopeful by 0.7 eV or more."}, "notes": ["A limit is the Fermi level at which the first of these native defects costs nothing, and says nothing of whether a dopant dissolves or is shallow.", "The remaining notes are on the crystal's structure and ground state.", "The gap in r²SCAN is typically 20 to 30% too narrow, by our tests."], "structure": {"cell": {"a": 4.952, "b": 5.652, "c": 6.181, "alpha": 85.5, "beta": 68.24, "gamma": 70.65}, "sites": [["Ru", "1a", 0, 0, 0], ["Si", "1a", 0.2375, 0.3455, 0.4333], ["Si", "1a", 0.3599, 0.5967, 0.8812], ["Si", "1a", 0.6713, 0.777, 0.2267], ["Si", "1a", 0.845, 0.974, 0.6902], ["P", "1a", 0.1609, 0.0181, 0.3199], ["P", "1a", 0.3425, 0.2297, 0.7592], ["P", "1a", 0.6209, 0.4132, 0.1237], ["P", "1a", 0.7677, 0.6447, 0.5643]], "relaxed_in": "r²SCAN", "starting_structure": "a calculated one from the Materials Project"}, "values": {"host_band_gap_eV": 2.24, "p_type_limit_above_valence_band_eV": 0.41, "n_type_limit_below_conduction_band_eV": -0.21, "growth_for_these_limits": "the best for each doping"}, "ground_state": {"method": "r²SCAN", "program": "our DFT code", "energy_above_hull_meV_per_atom": 0, "magnetic_order": "none"}, "notes_on_the_results": {"notes": ["The limits are from vacancies of Ru, Si and P; interstitial Ru, Si and P; the antisites Ru on Si, Ru on P, Si on Ru, Si on P, P on Ru and P on Si. Of the sites of Si and P, only three each were calculated. Net charges are in brackets, with any spin. The elements' usual charges are no guide here, so each is taken with its electrons paired at growing charges of both signs, up to one that is too great for it, and beyond 4 only as far as its ions' full charges lead. Unpaired electrons are tried where one of those states has a level for them. A listed state needn't be the defect's stable one anywhere in the gap, and at a high charge may include carriers that the host traps beside it. A defect that rebuilds its bonds in a way that wasn't calculated may cost less, which would make a limit too hopeful. The supercell has 54 atoms, and its images lie 9.6 Å apart. There, at one mean-value k-point, away from Γ, VASP relaxed 272 defect structures with PBEsol, and then, with r²SCAN, each defect's best at each charge that it held. A relaxation stops, often at its first step in the second functional, once it is predicted to gain under 4 meV more in the first or 8 meV in the second, and that gain is counted. One that runs out of steps may have up to 50 meV left. The size correction (after Kumagai and Oba) uses a static permittivity of 15.4 to 17.8 by axis.", "Aligned by the mean electrostatic potential, HSE06's valence-band top lies 0.46 eV below r²SCAN's, and its conduction-band bottom 0.12 eV above r²SCAN's, whose gap is 1.66 eV with the supercell's settings. The chemical potentials are bounded by the crystal's competing phases, calculated in our DFT code with r²SCAN at 0 K. Any lower form of its own formula is ignored.", "p-type limit: 0.41 eV, counted from the valence-band top into the gap. With the Fermi level there, P on Si (+) costs nothing. This is in the growth that favours p-type doping most, with chemical potentials, counted from the elements at 0 K, of −1.70 eV for Ru, 0.00 eV for Si and −0.50 eV for P, in equilibrium with elemental Si and solid RuSi₂ from the Materials Project.", "In that growth, with the Fermi level at the valence-band top, the formation energies, in the order in which the donors would pin it, are −0.41 eV for P on Si (+), −0.40 eV for Si on Ru (2+), 0.47 eV for interstitial Si (4+), 1.40 eV for P on Ru (3+), 1.96 eV for interstitial Ru (4+), 1.07 eV for P on Ru (2+, spin 1/2), 1.67 eV for interstitial Si (3+, spin 1/2), 1.82 eV for interstitial P (3+), 1.85 eV for interstitial Ru (3+, spin 1/2), 1.40 eV for interstitial Si (2+), 0.91 eV for Si on P (+), 3.65 eV for Ru on Si (4+), 2.74 eV for Ru on P (3+), 1.97 eV for Ru on Si (2+), 5.18 eV for Ru on P (5+), 2.12 eV for interstitial Ru (2+), 1.08 eV for Si on Ru (+, spin 1/2), 1.08 eV for P on Ru (+), 4.41 eV for Ru on P (4+, spin 1/2), 2.59 eV for interstitial P (2+, spin 1/2), 2.86 eV for Ru on P (2+, spin 1/2), 3.26 eV for the Si vacancy (2+), 1.67 eV for the P vacancy (+), 3.51 eV for the Ru vacancy (2+), 2.37 eV for Ru on Si (+, spin 1/2), 2.57 eV for Ru on P (+), 2.66 eV for the Si vacancy (+, spin 1/2), 2.97 eV for interstitial Ru (+, spin 1/2), 3.12 eV for interstitial Si (+, spin 1/2), 3.29 eV for the Ru vacancy (+, spin 1/2) and 3.34 eV for interstitial P (+). Where a defect costs more at a greater charge, by these energies it never takes that charge with the Fermi level in the gap. P on Si (+) has 3 P at 2.21 to 2.29 Å and 1 Ru at 2.32 Å, where Si had 3 P at 2.27 to 2.32 Å and 1 Ru at 2.34 Å.", "n-type limit: −0.21 eV, counted from the conduction-band bottom into the gap, and so inside the band. Only with the Fermi level there would the Si vacancy (4−) and Si on P (−) cost nothing. By HSE06's edges that is too near the edge to tell whether n-type doping is hindered. This is in the growth that favours n-type doping most, with chemical potentials, counted from the elements at 0 K, of −2.23 eV for Ru, −0.21 eV for Si and −0.15 eV for P, in equilibrium with solid SiP from the Materials Project.", "In that growth, with the Fermi level at the conduction-band bottom, the formation energies, in the order in which the acceptors would pin it, are 0.84 eV for the Si vacancy (4−), 0.21 eV for Si on P (−), 0.98 eV for the Si vacancy (3−, spin 1/2), 1.81 eV for the P vacancy (4−, spin 1/2), 1.42 eV for the P vacancy (3−), 1.72 eV for the Ru vacancy (3−, spin 1/2), 2.41 eV for the Ru vacancy (4−), 1.22 eV for the Ru vacancy (2−), 1.27 eV for the Si vacancy (2−), 2.56 eV for P on Si (4−, spin 1/2), 1.96 eV for P on Si (3−), 3.27 eV for P on Si (5−), 2.72 eV for Ru on Si (4−), 1.38 eV for P on Si (2−, spin 1/2), 3.62 eV for Ru on Si (5−, spin 1/2), 4.58 eV for P on Si (6−, spin 1/2), 5.40 eV for P on Si (7−), 2.44 eV for Ru on Si (3−, spin 1/2), 1.76 eV for the P vacancy (2−, spin 1/2), 2.90 eV for Ru on P (3−), 2.18 eV for Ru on Si (2−), 6.72 eV for interstitial Ru (5−, spin 1/2), 2.79 eV for Si on Ru (2−), 5.71 eV for interstitial Si (4−), 5.97 eV for interstitial Ru (4−), 1.50 eV for P on Si (−), 4.58 eV for interstitial P (3−), 3.21 eV for Ru on P (2−, spin 1/2), 5.17 eV for interstitial Si (3−, spin 1/2), 1.78 eV for the Ru vacancy (−, spin 1/2), 4.04 eV for interstitial Si (2−), 2.03 eV for P on Ru (−), 4.10 eV for interstitial Ru (2−), 4.14 eV for interstitial P (2−, spin 1/2), 2.07 eV for the Si vacancy (−, spin 1/2), 2.14 eV for the P vacancy (−), 2.54 eV for Ru on Si (−, spin 1/2), 3.22 eV for Ru on P (−), 3.33 eV for interstitial P (−) and 4.36 eV for interstitial Ru (−, spin 1/2). Where a defect costs more at a greater charge, by these energies it never takes that charge with the Fermi level in the gap. Around the Si vacancy (4−), its 4 nearest P (at first 2.22 to 2.27 Å away) move about 0.15 Å inwards.", "The Ru vacancy (4+), the Ru vacancy (3+), the Si vacancy (4+), the Si vacancy (3+), the P vacancy (3+), the P vacancy (2+), Ru on Si (3+), Si on Ru (4+), Si on Ru (3+), Si on P (3+), Si on P (5+), Si on P (2+), Si on P (4+), P on Si (3+) and P on Si (2+) are left out, since each doesn't hold that charge here, and takes electrons from the valence band or from distant atoms. Interstitial Ru (3−), interstitial Si (−), Si on Ru (4−), Si on Ru (−), Si on Ru (3−), Si on P (3−), Si on P (2−), P on Ru (3−) and P on Ru (2−) are left out, since each doesn't hold that charge here, and gives electrons to the conduction band or to distant atoms. Whether a defect holds a charge was tested only in PBEsol or r²SCAN, so a state that is left out might be held with the Fermi level between r²SCAN's band edge and HSE06's. Both limits lie beyond r²SCAN's own band edges, so such a state could pin the Fermi level sooner. A hole or an electron in a wide orbital that is made of a band's own states is taken to move with that band's edge from r²SCAN to HSE06. The formation energies above include that change, which is 0.92 eV for the Ru vacancy (2+), 0.46 eV for the Ru vacancy (+, spin 1/2), 0.92 eV for the Si vacancy (2+), 0.46 eV for interstitial Si (3+, spin 1/2), 0.92 eV for Ru on Si (4+), 0.92 eV for Ru on P (5+), 0.46 eV for Ru on P (2+, spin 1/2), 0.46 eV for Ru on P (4+, spin 1/2), 0.92 eV for P on Ru (3+), 0.46 eV for P on Ru (2+, spin 1/2), 0.23 eV for the Ru vacancy (4−), 0.12 eV for the Ru vacancy (3−, spin 1/2), 0.12 eV for the P vacancy (4−, spin 1/2), 0.23 eV for interstitial Ru (4−), 0.12 eV for interstitial Ru (5−, spin 1/2), 0.23 eV for interstitial Si (4−), 0.12 eV for interstitial Si (3−, spin 1/2), 0.23 eV for interstitial P (3−), 0.12 eV for interstitial P (2−, spin 1/2), 0.12 eV for Ru on Si (5−, spin 1/2), 0.23 eV for Si on Ru (2−), 0.23 eV for P on Si (−), 0.23 eV for P on Si (3−), 0.23 eV for P on Si (7−), 0.12 eV for P on Si (2−, spin 1/2) and 0.35 eV for P on Si (6−, spin 1/2)."]}, "run_times": {"this_property": ["Our DFT code, r²SCAN single point (9 atoms, 75 k-points): 9 s on 4 vCPUs (AMD EPYC).", "Our DFT code, HSE06 single point with band energies (9 atoms, 75 k-points, bands at 9 k-points): 2.1 min on 16 vCPUs (AMD EPYC).", "Our DFT code, r²SCAN single point with band energies (9 atoms, 150 k-points, bands at 4 k-points): 15 s on 4 vCPUs (AMD EPYC).", "Our DFT code, r²SCAN DFPT Γ-point phonons, permittivity and Born charges with their ground state (9 atoms, 120 k-points, further k-points of its own for the field's response): 59 s on 16 vCPUs (AMD EPYC).", "pydefect, finite-size charge corrections, 347 runs: 2 to 5 s each on 4 vCPUs, summing to 12 min.", "Its runs, timed or not, include those on the perfect crystal, and any on an element, but not those behind its hull of competing phases."]}}